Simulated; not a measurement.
{"series": "Capture at the (0/-1) level of K on a cation's site, in several hosts", "what_changes": "the host", "about": "These values are gathered from the members' own records, and the series may have further members that aren't given here. A pair of members is compared in the methods that have both. The methods disagree on it if two put it in opposite orders, each by more than any stated margin, and it's otherwise too close to tell if one is within that margin. Signs are counted likewise. A percentage is null where the mean size is within the margin. Agreement between methods doesn't show that they're right.", "quantities": [{"quantity": "the level above the valence band, in eV", "methods_and_checks": ["DFT, in supercells of 120 to 224 sites, with the screened hybrid HSE06, r²SCAN with 1/ε∞ of exact exchange (DD-r²SCAN), the middle-range hybrid HISS and plain r²SCAN. Each has its own band edges and its own curves, along the line between the two charges' minima. A small v is a vacancy. HSE06's levels passed their lab check, missing 55 measured ones, mostly in Si, Ge and GaN, by 0.13 eV on average (10% of the gap), while HISS's and r²SCAN's failed it. HSE06's differences within a host missed by 0.14 eV, nearly their own mean size, its only three in oxides were about 0.4 eV too shallow, and no gate oxide or silicon nitride was checked."], "members": [{"member": "K_Zn in wurtzite ZnO", "HSE06": 0.35, "DD-r²SCAN": 0.86, "HISS": 0.85}, {"member": "K_Ga in wurtzite GaN", "note": "Its own record has further notes.", "HSE06": 1.17, "DD-r²SCAN": 1.47, "HISS": 1.59, "r²SCAN": 0.71}, {"member": "K_Ga in β-Ga₂O₃", "note": "It lies on site 2 of Ga's 2 kinds (6 O at a mean 2.00 Å in the crystal). -1 is never the stable charge. Its own record has further notes.", "HSE06": 1.68, "DD-r²SCAN": 2.06, "HISS": 2.19, "r²SCAN": 0.55}, {"member": "K_Al in wurtzite AlN", "note": "Its own record has further notes.", "HSE06": 1.65, "DD-r²SCAN": 2.23, "HISS": 2.16, "r²SCAN": 1.16}], "agreement": {"margin": 0.03, "all methods": {"on_each_member's_sign": {"agree": 4, "disagree": 0}, "on_each_pair's_order": {"agree": 4}}, "DD-r²SCAN against HSE06": {"on_each_member's_sign": {"agree": 4, "disagree": 0}, "on_each_pair's_order": {"agree": 5, "disagree": 0}, "mean_difference": 0.443, "mean_absolute_difference_as_percent_of_the_mean_size": 36.5, "mean_absolute_difference_in_changes_between_members_as_percent_of_their_mean_size": 21.7}, "HISS against HSE06": {"on_each_member's_sign": {"agree": 4, "disagree": 0}, "on_each_pair's_order": {"agree": 5, "disagree": 0}, "mean_difference": 0.485, "mean_absolute_difference_as_percent_of_the_mean_size": 40.0, "mean_absolute_difference_in_changes_between_members_as_percent_of_their_mean_size": 6.3}, "r²SCAN against HSE06": {"on_each_member's_sign": {"agree": 3, "disagree": 0}, "mean_difference": -0.693, "mean_absolute_difference_as_percent_of_the_mean_size": 46.2, "mean_absolute_difference_in_changes_between_members_as_percent_of_their_mean_size": 131.4}}}, {"quantity": "the mean of the two charges' relaxation energies, in eV", "methods_and_checks": ["DFT, in supercells of 120 to 224 sites, with the screened hybrid HSE06, r²SCAN with 1/ε∞ of exact exchange (DD-r²SCAN), the middle-range hybrid HISS and plain r²SCAN. Each has its own band edges and its own curves, along the line between the two charges' minima. A small v is a vacancy. These missed their lab check: 20 in HSE06, mostly in GaN, were too large by 0.17 eV on average (53% of their mean), as an offset and not a factor, though changes within a host were good to 28%."], "members": [{"member": "K_Zn in wurtzite ZnO", "note": "HSE06's and DD-r²SCAN's rest on an extended curve.", "HSE06": 0.75, "DD-r²SCAN": 0.9, "HISS": 1.01}, {"member": "K_Ga in wurtzite GaN", "note": "Its own record has further notes.", "HSE06": 0.6, "DD-r²SCAN": 0.67, "HISS": 0.75, "r²SCAN": 0.33}, {"member": "K_Ga in β-Ga₂O₃", "note": "It lies on site 2 of Ga's 2 kinds (6 O at a mean 2.00 Å in the crystal). -1 is never the stable charge. Its own record has further notes. HSE06's, DD-r²SCAN's, HISS's and r²SCAN's rest on an extended curve.", "HSE06": 3.41, "DD-r²SCAN": 3.87, "HISS": 4.26, "r²SCAN": 2.5}, {"member": "K_Al in wurtzite AlN", "note": "Its own record has further notes. In HSE06, DD-r²SCAN, HISS and r²SCAN K_Al(-1) changes its electronic state on the way to the conduction band, probably as its remaining hole hops to the carrier's atom.", "HSE06": 0.77, "DD-r²SCAN": 0.91, "HISS": 0.96}]}, {"quantity": "the classical barrier to capturing an electron, in eV, where the level is in the gap and the curves give one under 2.5", "methods_and_checks": ["DFT, in supercells of 120 to 224 sites, with the screened hybrid HSE06, r²SCAN with 1/ε∞ of exact exchange (DD-r²SCAN), the middle-range hybrid HISS and plain r²SCAN. Each has its own band edges and its own curves, along the line between the two charges' minima. A small v is a vacancy. These missed their lab check: half of 16 in HSE06 were 0.12 to 2.3 eV where the measured activation energy is under 0.09, so a high one doesn't show that the real capture is slow."], "members": [{"member": "K_Zn in wurtzite ZnO"}, {"member": "K_Ga in wurtzite GaN", "note": "Its own record has further notes. HSE06's is 0.7 to 1.7, by where the extension begins. DD-r²SCAN's and HISS's rest on an extended curve. In HSE06 the range of the electron's barrier includes an extension from a point at which two orbitals seem to mix, which tends to be too high. In r²SCAN the carrier moves to other atoms on the way to the conduction band, and the curves follow it."}, {"member": "K_Ga in β-Ga₂O₃", "note": "It lies on site 2 of Ga's 2 kinds (6 O at a mean 2.00 Å in the crystal). -1 is never the stable charge. Its own record has further notes. HSE06's is 0.1 to 0.3, by where the extension begins. DD-r²SCAN's rests on an extended curve."}, {"member": "K_Al in wurtzite AlN", "note": "Its own record has further notes. HSE06's is over 2.5. In HSE06 K_Al(-1) changes its electronic state on the way to the conduction band, probably as its remaining hole hops to the carrier's atom."}]}, {"quantity": "the classical barrier to capturing a hole, in eV, where the level is in the gap and the curves give one under 2.5", "methods_and_checks": ["DFT, in supercells of 120 to 224 sites, with the screened hybrid HSE06, r²SCAN with 1/ε∞ of exact exchange (DD-r²SCAN), the middle-range hybrid HISS and plain r²SCAN. Each has its own band edges and its own curves, along the line between the two charges' minima. A small v is a vacancy. These missed their lab check: half of 16 in HSE06 were 0.12 to 2.3 eV where the measured activation energy is under 0.09, so a high one doesn't show that the real capture is slow."], "members": [{"member": "K_Zn in wurtzite ZnO", "note": "HSE06's and DD-r²SCAN's rest on an extended curve.", "HSE06": 0.03, "DD-r²SCAN": 0.0, "HISS": 0.0}, {"member": "K_Ga in wurtzite GaN", "note": "Its own record has further notes. HSE06's is 0.1 to 0.3, by where the extension begins. DD-r²SCAN's, HISS's and r²SCAN's rest on an extended curve. In HSE06 the range of the hole's barrier includes an extension from a point at which two orbitals seem to mix, which tends to be too high."}, {"member": "K_Ga in β-Ga₂O₃", "note": "It lies on site 2 of Ga's 2 kinds (6 O at a mean 2.00 Å in the crystal). -1 is never the stable charge. Its own record has further notes."}, {"member": "K_Al in wurtzite AlN", "note": "Its own record has further notes. HSE06's, DD-r²SCAN's, HISS's and r²SCAN's rest on an extended curve."}]}]}